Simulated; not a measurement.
{"formula": "Mg7Pd2Ga2", "space_group": "C2/m", "property": "relaxed structure and formation energy", "method": {"name": "r²SCAN", "program": "dft", "known_error": "On alloys and other crystals with few anions or none in our tests, it missed measured formation enthalpies by 0.05 eV per atom and volumes by 1.5% on average. Its competing phases and elements may have used one too. Put on one zero, their energies agreed within 0.13 meV per atom in nine of ten, but about one magnetic run in fifty ended in another state."}, "notes": ["A learned potential took the relaxation's first steps, and DFT finished it. No distortion of lower symmetry was looked for, except any that an order of spins or orbitals brings, so the crystal may be unstable against one.", "The hull is built from a list of measured and predicted phases of these elements, in the same method. Most of those were relaxed by a learned potential and then loosely by DFT, which in a few left the potential's cell as it was.", "In our tests the cohesive energies of 22 transition metals missed by 0.4 eV per atom on average, and a compound carries its elements' errors in proportion.", "The states at the Fermi level are averaged over about 0.1 eV.", "A label such as Mg1 counts that element's sites, in the structure's order.", "The formation energy is relative to hcp Mg, fcc Pd (ferromagnetic in r²SCAN, unlike the real metal; the moments lower that metal by about 10 meV per Pd atom) and α-Ga.", "Our list of phases has no other structure of this formula, so none was compared."], "structure": {"cell": {"a": 7.18, "b": 8.236, "c": 7.13, "beta": 106.31}, "sites": [["Mg", "2a", 0, 0, 0], ["Mg", "4i", 0.1673, 0, 0.4286], ["Mg", "8j", 0.2023, 0.3133, 0.1785], ["Pd", "4i", 0.3828, 0, 0.1763], ["Ga", "4h", 0, 0.3071, 0.5]], "relaxed_in": "r²SCAN", "before_relaxation": {"source": "a calculated one from the Alexandria database", "space_group": "C2/m", "cell": {"a": 7.301, "b": 8.257, "c": 7.159, "beta": 106.37}, "sites": [["Mg", "2a", 0, 0, 0], ["Mg", "4i", 0.1664, 0, 0.4286], ["Mg", "8j", 0.2013, 0.314, 0.1783], ["Pd", "4i", 0.3798, 0, 0.1726], ["Ga", "4h", 0, 0.308, 0.5]]}}, "values": {"formation_energy_eV_per_atom": -0.383, "energy_above_hull_meV_per_atom": 5, "cohesive_energy_eV_per_atom": 2.73, "band_gap_eV": 0.0, "states_at_fermi_level_per_eV_per_atom": 0.29, "unenhanced_sommerfeld_coefficient_mJ_per_K2_per_mol_of_atoms": 0.69, "density_g_per_cm3": 4.29, "volume_Å3_per_atom": 18.4, "magnetic_order": "none", "dimensions_of_bonding": 3, "is_polar": false, "nearest_neighbours_Å": {"Mg–Pd": 2.68, "Pd–Ga": 2.73}, "neighbours": {"Mg1": "2 Pd at 2.68 Å (180° apart) and 10 Mg (2 at 2.95, 4 at 3.06 and 4 at 3.18 Å) [distorted icosahedron]", "Mg2": "1 Pd at 2.68 Å, 4 Ga (2 at 2.79 and 2 at 2.91 Å) and 6 Mg at 2.86 to 3.19 Å", "Mg3": "3 Pd (1 at 2.76, 1 at 2.88 and 1 at 2.89 Å), 2 Ga at 2.84 and 3.04 Å and 7 Mg at 3.00 to 3.28 Å", "Pd": "8 Mg at 2.68 to 2.89 Å and 2 Ga at 2.73 Å", "Ga": "2 Pd at 2.73 Å, 8 Mg at 2.79 to 3.04 Å and 1 Ga at 3.18 Å"}, "shortest_distances_of_other_pairs_Å": {"Pd–Pd": 3.4}, "lowest_mixture_of_other_formulas": [{"formula": "Mg4PdGa", "space_group": "I422", "share_of_atoms": 0.818, "formation_energy_eV_per_atom": -0.362, "structure_is_from": "Alexandria"}, {"formula": "Mg2PdGa", "space_group": "P6_3/mmc", "share_of_atoms": 0.182, "formation_energy_eV_per_atom": -0.504, "structure_is_from": "OQMD"}], "energy_above_that_mixture_meV_per_atom": 5}, "notes_on_the_results": {"notes": ["The relaxed crystal is itself among the listed phases, one from Alexandria.", "No moments survive from a start with parallel spins."]}, "run_times": {"relaxation_and_ground_state": ["The learned potential PET-MAD, first guess at the structure, which DFT may not use (11 atoms): 11 s on 4 vCPUs (Intel Xeon).", "r²SCAN single point, 2 runs (11 atoms): 11 s (192 k-points, light settings) and 22 s (48 k-points, spin-polarised) on 4 vCPUs (AMD EPYC).", "r²SCAN single point, 2 runs (11 atoms): 8 s (192 k-points, spin-polarised, light settings) and 12 s (432 k-points) on 16 vCPUs (AMD EPYC).", "r²SCAN relaxation, 2 runs (11 atoms): 15 s (245 k-points, 6 steps) and 22 s (432 k-points, 5 steps) on 16 vCPUs (AMD EPYC).", "r²SCAN single point with band energies (11 atoms, 245 k-points, bands at 294 k-points): 14 s on 16 vCPUs (AMD EPYC).", "Together these used 22 vCPU-minutes."]}}